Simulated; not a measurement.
{"formula": "NpS2", "space_group": "Fm-3m", "property": "magnetic ordering temperature, exchange couplings and magnons", "method": {"name": "r²SCAN fit to collinear orders' energies, with a classical Monte Carlo", "program": "The DFT code and UppASD 6.0.2", "known_error": "Our tests had too few crystals with such spins to give its error."}, "notes": ["The couplings are from the energies of collinear orders, with the relaxed crystal held. 14 runs were made, in cells of up to 12 atoms. The k-meshes have 75 to 196 points.", "The Curie–Weiss temperature is much rougher than an ordering temperature, and can have the wrong sign where couplings compete.", "With the same couplings, quantum spins S would have mean-field and Curie–Weiss temperatures (S + 1)/S times as large as these classical ones.", "The remaining notes are on the crystal's structure and ground state.", "A partly filled 5f shell has several states in r²SCAN, and a calculation can end in one that is up to 0.1 eV per atom above the lowest, with another gap and another ranking of the magnetic orders.", "The ground state's moments on neptunium are the spins alone, without the orbital moments that spin–orbit coupling brings. The real moments on neptunium, and their order, may be quite different, or they may vanish.", "r²SCAN puts the filled 5f levels of neptunium too high and the empty ones too low, so the real gap may be much wider than r²SCAN's.", "With spin–orbit coupling a gap in r²SCAN is usually too narrow, so it needn't be nearer the real one than the gap without.", "r²SCAN can choose the wrong magnetic order, or give one to a crystal that really has none."], "caution": "Some of these results are doubtful; see the notes after them.", "structure": {"cell": {"a": 6.493}, "sites": [["Np", "4a", 0, 0, 0], ["S", "8c", 0.25, 0.25, 0.25]], "relaxed_in": "r²SCAN", "starting_structure": "a calculated one, made by putting other elements into a structure from the Materials Project or the Crystallography Open Database and relaxing it with the learned potential PET-OMat"}, "values": {"curie_temperature_K": null}, "ground_state": {"method": "r²SCAN", "program": "dft", "energy_above_hull_meV_per_atom": 21, "magnetic_order": "ferromagnetic"}, "notes_on_the_results": {"notes": ["Because of the f moments of Np, none of the figures below is given as a value.", "They are fitted to E = −Σ J e·e over pairs of unit vectors, so a positive J favours parallel spins. There are 4 couplings, out to 9.2 Å, which take in those of longer bonds. The fit misses the energies by 0.03 meV per spin, where those energies span 19 meV per spin. The spins are Np 3.0 μB, by the orders' net moments. Spin–orbit coupling is left out, and the functional describes the f moments of Np badly, so what follows may be far from the truth.", "The chief couplings in meV, each with the first atom's number of such neighbours: Np–Np +2.35 (12 at 4.59 Å), −0.75 (6 at 6.49 Å), +0.02 (24 at 7.95 Å), +0.03 (12 at 9.18 Å).", "All of one atom's couplings add up to: Np +24.5 meV.", "In the model this order is stable against every small turn, so no spiral, canting or other order lies lower.", "In a classical Monte Carlo (UppASD) it orders at 73 K, against 95 K in mean field. The Curie–Weiss temperature is +95 K for these classical spins.", "Magnons, by UppASD's linear spin-wave theory without anisotropy: their band is 26 meV wide, and the stiffness D of ħω = Dq² is 52 meV Å². That is an exchange stiffness A of 0.91 pJ/m."]}, "run_times": {"this_property": ["r²SCAN single point, 14 runs (spin-polarised): from 14 s (6 atoms, 150 k-points) to 54 s (12 atoms, 80 k-points) on 4 vCPUs, summing to 7.8 min.", "UppASD, classical Heisenberg Monte Carlo temperature scan with the model's ground state and spin waves (1 spin and 27 couplings per cell, supercells of some thousands of spins): 22 s on 16 vCPUs (AMD EPYC).", "Together these used 37 vCPU-minutes."]}}